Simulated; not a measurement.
{"material": "a (001) superlattice of perovskite BaTiO₃ and BaSnO₃, with 3 and 1 planes of cations in turn, stress-free", "wanted": "its permittivity, soft modes and gap, as a capacitor's dielectric", "series": ["a (001) superlattice of perovskite BaTiO₃ and another oxide, with 3 and 1 planes of cations in turn, stress-free: that oxide changes", "a (001) superlattice of perovskite BaTiO₃ and BaSnO₃, stress-free: the number of planes of each changes", "a (hkl) superlattice of perovskite BaTiO₃ and BaSnO₃, with 3 and 1 planes of cations in turn, stress-free: the layers' plane changes"], "method": "Plane-wave PAW DFT in VASP 6.6.1 (a patched build, r10), at 0 K and without spin, in a neutral periodic cell, Ba₈Ti₆Sn₂O₂₄. It has a cutoff of 600 eV, mostly the GW potentials, a correction for Pulay stress, and 8 k-points, moved a quarter of a step off Γ. The learned potential PET-MAD searched for distortions from 34 shaken starts, and PBEsol relaxed its lowest 3 minima and went on from the lowest. Each functional relaxed the atoms and the lattice itself, and went on downhill wherever a vibration at Γ was unstable, alone or with a strain, whose stiffness was taken from the learned potential. So only distortions with this cell's period were tried. Force constants are by central differences: along all 117 directions in PBEsol, and along the soft and polar ones (15 in r²SCAN+rVV10 and 15 in the LDA) in the others, with PBEsol's between the rest. Optical permittivities and Born charges are by perturbation theory, which VASP doesn't have for meta-GGAs. So each permittivity that is labelled r²SCAN+rVV10 has that functional's structure and forces, but PBEsol's optical part and Born charges on that structure. For fields of 1 MV/cm, the atoms are relaxed at fixed strain under the field's forces on their zero-field Born charges, with the symmetry that the field leaves. Gaps are on a finer mesh through Γ. A hybrid's is for the r²SCAN+rVV10 structure, as PBEsol's gap there plus the hybrid's change from it on a coarse mesh. The dielectric-dependent hybrid is PBE0 with its share of exact exchange set to 1 over PBEsol's mean optical permittivity there.", "definitions": "Permittivities are relative and at fixed strain, for one domain with classical ions at 0 K, and have no part from moving walls, hopping defects or carriers. a, b and c are the conventional axes of the ideal perovskite structure, as this cell deforms them. Where it shears them, values along a, b and c are along the three perpendicular directions that lie nearest to them. A mean is a third of the trace. A numerical range is for every force constant being 0.1 eV/Å² stiffer or softer, and a permittivity is given as over a value where a direction that carries a dipole is too flat to resolve. The permittivity between two fields is the change in electric displacement over the change in field, each applied to the relaxed cell. An axis's soft mode is the lowest transverse vibration that gives at least a tenth of the ions' permittivity along it, or else the one that gives most. Where several give about a tenth, a slight change in the forces can change which that is. A negative frequency is an imaginary one. A polar distortion is one that allows a polarisation which the ions on their ideal sites wouldn't, and may be only a dopant's off-centring. Shifts are from the nearest ideal sites, less the anions' mean shift. Their polarisation has no part from the electrons, and includes that of the atoms that move around a dopant or vacancy, which isn't ferroelectricity. Space groups hold within 0.012 Å, and coordinations are Hoppe's effective ones. A cell's framework is the bonds of the cations on Ti's sites, up to 1.3 times each one's mean length. The cell counts as its phase while it keeps most of the ideal framework's bonds, gains few others, and keeps roughly its shape, so it may be tilted, distorted, or rebuilt around a dopant.", "known_errors": ["Against measurements, where the first method is judged by marks that were set beforehand. In these checks alone, a cell with any polar distortion counts as having a 1/ε of 0, since none of the measured crystals is ferroelectric.", "1/ε of titanates and KTaO₃ at room temperature, in r²SCAN+rVV10, PBEsol and the LDA: 5 values are off by a mean 46%, 61% and 32%, or with signs −43%, −61% and −12% (mark 20%). That misses. Scored again afterwards, with each polar cell's own permittivity: 5 values are off by a mean 36%, 42% and 32%, or with signs −33%, −41% and −12%.", "1/ε of rutile, titanates and BaZrO₃ under 50 K, in r²SCAN+rVV10, PBEsol and the LDA: 6 values are off by a mean 32%, 49% and 31%, or with signs −27%, −49% and −2.7% (mark 20%). That misses.", "1/ε between undoped oxides or their axes, in r²SCAN+rVV10, PBEsol and the LDA: 20 changes are off by 23%, 24% and 26% of their mean size (mark 50%); the sign is right in 20, 20 and 20 of 20 (mark 80%). That passes. Scored again afterwards, with each polar cell's own permittivity: 20 changes are off by 24%, 26% and 26% of their mean size; the sign is right in 20, 19 and 20 of 20.", "Whether a crystal, alloy or strained film is ferroelectric when cold, in r²SCAN+rVV10, PBEsol and the LDA: it's right in 17, 15 and 17 of 19 (mark 80%). That passes.", "SrTiO₃'s permittivity between ±1 MV/cm at room temperature, from a fit that is probably extrapolated, and which of two directions in rutile a field lowers more, in r²SCAN+rVV10, PBEsol and the LDA: 1 value is off by 39%, 54% and 17%, or with signs 39%, 54% and 17% (mark 30%); the sign is right in 1, 1 and 1 of 1 (mark 100%). That misses.", "Undoped oxides' soft modes at room temperature, in r²SCAN+rVV10, PBEsol and the LDA: 11 values are off by a mean 17%, 27% and 15%, or with signs −14%, −27% and −9% (mark 15%). That misses.", "Undoped oxides' lattice constants at room temperature, in r²SCAN+rVV10, PBEsol and the LDA: 12 values are off by a mean 0.2%, 0.3% and 1.2%, or with signs −0.2%, −0.3% and −1.2% (mark 0.5%). That passes.", "Undoped oxides' optical permittivity, which for the first method is PBEsol's on its structure, in r²SCAN+rVV10, PBEsol and the LDA: 7 values are off by a mean 15%, 16% and 15%, or with signs 15%, 16% and 15% (mark 10%). That misses.", "Undoped oxides' gaps, mostly optical ones, in HSE06, the dielectric-dependent hybrid, r²SCAN+rVV10, PBEsol and the LDA: 18 values are off by a mean 8%, 6%, 29%, 42% and 40%, or with signs −2.6%, 3.0%, −29%, −42% and −40% (mark 10%); 11 changes are off by 38%, 20%, 38%, 48% and 43% of their mean size (mark 50%); the sign is right in 10, 11, 10, 9 and 10 of 11 (mark 80%). That passes.", "No superlattice has a check against measurements.", "A ferroelectric cell's permittivity is that of one frozen domain. So a dopant or strain that makes it more polar can lower it here, and yet raise it at room temperature, by bringing the Curie point nearer. No such permittivity has a check against measurements.", "A finer k-mesh moved a soft mode's force constant by up to 0.1 eV/Å² in rutile, anatase and SrTiO₃, which is about 3% of a permittivity of 100, and 30% of one of 1,000. Equivalent axes can differ by as much. Four cases were repeated whole on finer meshes, which moved their gaps by under 1%.", "In the first 63 repeats in Quantum ESPRESSO, with other potentials, PBEsol's 1/ε differed by a median 3%. Soft crystals differed more: KTaO₃'s permittivity was about 330 here and 2,500 there, and BaO's 109 and 75.", "The learned potential slightly favours polar forms. Of the first 135 cells that were searched again from another seed, two ended lower, by 1 and 4 meV per formula unit. "], "doubts": ["Some of these results are doubtful; see the notes after them."], "static_permittivity_normal_to_the_layers": {"r²SCAN+rVV10": 48.8, "PBEsol": 53.7, "LDA": 51.3}, "static_permittivity_along_a_b_c": {"r²SCAN+rVV10": [26.5, 26.5, 48.8], "PBEsol": [29.3, 29.3, 53.7], "LDA": [36.3, 36.3, 51.3]}, "mean_static_permittivity": {"r²SCAN+rVV10": 33.9, "PBEsol": 37.4, "LDA": 41.3}, "principal_static_permittivities": {"r²SCAN+rVV10": [21.3, 31.8, 48.8], "PBEsol": [23.7, 34.8, 53.7], "LDA": [28.9, 43.6, 51.3]}, "optical_permittivity_along_a_b_c": {"PBEsol on the r²SCAN+rVV10 structure": [5.36, 5.36, 5.67], "PBEsol": [5.37, 5.37, 5.68], "LDA": [5.52, 5.52, 5.73]}, "normal to the layers": {"static_permittivity's_numerical_range": {"r²SCAN+rVV10": [47.7, 49.9], "PBEsol": [52.4, 55.2], "LDA": [50.1, 52.5]}, "permittivity_between_fields_of_±1_MV_per_cm": {"r²SCAN+rVV10": 48.2, "PBEsol": 53.1, "LDA": 50.8}, "polarisation_gained_in_each_field_uC_per_cm2": {"r²SCAN+rVV10": [4.18, 4.18], "PBEsol": [4.61, 4.61], "LDA": [4.41, 4.41]}, "energy_stored_in_each_field_J_per_cm3": {"r²SCAN+rVV10": [2.07, 2.07], "PBEsol": [2.29, 2.29], "LDA": [2.18, 2.18]}}, "soft_mode_along_a_b_c_per_cm": {"r²SCAN+rVV10": [172, 172, 159], "PBEsol": [159, 159, 147], "LDA": [169, 169, 156]}, "its_share_of_the_ions'_permittivity": {"r²SCAN+rVV10": [0.13, 0.13, 0.18], "PBEsol": [0.15, 0.15, 0.25], "LDA": [0.13, 0.13, 0.22]}, "the_cell's_lowest_and_highest_optical_vibration_per_cm": {"PBEsol": [30, 780]}, "gap_eV": {"r²SCAN+rVV10": 2.74, "PBEsol": 2.26, "LDA": 2.33, "HSE06": 3.83, "dielectric-dependent hybrid": 3.94}, "dielectric-dependent_hybrid's_share_of_exact_exchange": 0.183, "space_group": {"r²SCAN+rVV10": "Amm2, with a polar distortion", "PBEsol": "Amm2, with a polar distortion", "LDA": "Amm2, with a polar distortion"}, "a_b_c_A": {"r²SCAN+rVV10": [4.067, 4.067, 3.989], "PBEsol": [4.057, 4.057, 3.979], "LDA": [4.006, 4.006, 3.954]}, "angles_deg": {"r²SCAN+rVV10": [90.0, 90.0, 89.7], "PBEsol": [90.0, 90.0, 89.7], "LDA": [90.0, 90.0, 89.8]}, "volume_per_formula_unit_A3": {"r²SCAN+rVV10": 65.97, "PBEsol": 65.48, "LDA": 63.47}, "mean_polar_shift_of_Ti_along_a_b_c_A": {"r²SCAN+rVV10": [-0.14, -0.14, 0.0], "PBEsol": [-0.14, -0.14, 0.0], "LDA": [-0.114, -0.114, 0.0]}, "polarisation_of_the_ions'_shifts_by_formal_charges_uC_per_cm2": {"r²SCAN+rVV10": 20.0, "PBEsol": 20.3, "LDA": 16.9}, "mean_angle_at_the_anions_that_join_octahedra_deg": {"r²SCAN+rVV10": 173.5, "PBEsol": 173.4, "LDA": 174.5}, "what_explains_them_in_r²SCAN+rVV10": {"by_element": {"Ba": {"mean_bond_A": 2.853, "shortest_bond_A": 2.771, "coordination": 11.9, "largest_shift_A": 0.11, "mean_PBEsol_born_charge_along_a_b_c_e": [2.81, 2.81, 2.75]}, "Ti": {"mean_bond_A": 1.941, "shortest_bond_A": 1.852, "coordination": 4.9, "largest_shift_A": 0.2, "mean_PBEsol_born_charge_along_a_b_c_e": [5.66, 5.66, 6.24]}, "Sn": {"mean_bond_A": 2.05, "shortest_bond_A": 2.031, "coordination": 6.0, "largest_shift_A": 0.04, "mean_PBEsol_born_charge_along_a_b_c_e": [4.45, 4.45, 5.54]}, "O": {"largest_shift_A": 0.1, "mean_PBEsol_born_charge_along_a_b_c_e": [-2.72, -2.72, -2.94]}}, "framework's_bonds": {"ideal": 48, "lost": 0, "new": 0}, "valence_edge": {"over_the_mean_potential_at_the_oxygen_cores_eV": 122.06, "elements'_shares": {"O": 0.99}}, "conduction_edge": {"over_the_mean_potential_at_the_oxygen_cores_eV": 124.79, "elements'_shares": {"Ti": 0.69, "Sn": 0.15, "O": 0.14}}}, "changes": {"from": "perovskite BaTiO₃, stress-free", "1000 over the mean static permittivity": {"r²SCAN+rVV10": 9.0, "PBEsol": 8.8, "LDA": 13.0, "methods_agree_on_the_sign": "yes"}, "the gap, in eV": {"r²SCAN+rVV10": -0.01, "PBEsol": -0.06, "LDA": 0.2, "HSE06": -0.04, "dielectric-dependent hybrid": 0.06, "methods_agree_on_the_sign": "no"}}, "r²SCAN+rVV10_structure": {"cell_A": [[4.076, 4.076, 0.0], [4.057, -4.057, 0.0], [0.0, 0.0, -15.957]], "fractional_positions": {"Ba": "0.9899 0.0000 0.7483; 0.9899 0.0000 0.5017; 0.9957 0.0000 0.2545; 0.9957 0.0000 0.9955; 0.4899 0.5000 0.7483; 0.4899 0.5000 0.5017; 0.4957 0.5000 0.2545; 0.4957 0.5000 0.9955", "Ti": "0.9746 0.5000 0.8716; 0.9736 0.5000 0.6250; 0.9746 0.5000 0.3784; 0.4746 0.0000 0.8716; 0.4736 0.0000 0.6250; 0.4746 0.0000 0.3784", "Sn": "0.0010 0.5000 0.1250; 0.5010 0.0000 0.1250", "O": "0.0092 0.5000 0.7483; 0.0092 0.5000 0.5017; 0.0069 0.5000 0.2559; 0.0069 0.5000 0.9941; 0.2619 0.2428 0.8716; 0.5092 0.0000 0.7483; 0.2614 0.2423 0.6250; 0.5092 0.0000 0.5017; 0.2619 0.2428 0.3784; 0.5069 0.0000 0.2559; 0.2510 0.2494 0.1250; 0.5069 0.0000 0.9941; 0.2619 0.7572 0.8716; 0.2614 0.7577 0.6250; 0.2619 0.7572 0.3784; 0.2510 0.7506 0.1250; 0.7619 0.2572 0.8716; 0.7619 0.7428 0.8716; 0.7614 0.2577 0.6250; 0.7614 0.7423 0.6250; 0.7619 0.2572 0.3784; 0.7619 0.7428 0.3784; 0.7510 0.2506 0.1250; 0.7510 0.7494 0.1250"}}, "notes_on_the_results": {"doubts": ["In r²SCAN+rVV10, PBEsol and the LDA the cell is polar, so its permittivity may be a frozen ferroelectric's, and far from that at room temperature.", "In the LDA a vibration is so flat that the space group, and the directions of any tilts or polarisation, aren't settled."]}, "run_times": ["a search with the learned potential PET-MAD, 3 runs (20 to 40 atoms): 73 to 231 s each on 16 vCPUs (AMD EPYC).", "PBEsol relaxation in VASP, 4 runs (40 atoms): 202 to 514 s each on 32 vCPUs (AMD EPYC, Intel Xeon).", "PBEsol forces on displaced atoms in VASP, 3 runs (40 atoms): 1,302 to 2,273 s each on 32 vCPUs (AMD EPYC, Intel Xeon).", "r²SCAN+rVV10 relaxation in VASP (40 atoms): 2,072 s on 32 vCPUs (Intel Xeon).", "PBEsol permittivity and Born charges by perturbation theory in VASP, 2 runs (40 atoms): 2,526 to 3,964 s each on 32 vCPUs (AMD EPYC, Intel Xeon).", "r²SCAN+rVV10 forces on displaced atoms in VASP, 3 runs (40 atoms): 1,155 to 1,419 s each on 32 vCPUs (AMD EPYC, Intel Xeon).", "r²SCAN+rVV10 relaxation under constant forces in VASP (40 atoms): 1,217 s on 32 vCPUs (Intel Xeon).", "r²SCAN+rVV10 levels on a fine mesh in VASP (40 atoms): 432 s on 32 vCPUs (Intel Xeon).", "PBEsol relaxation under constant forces in VASP (40 atoms): 459 s on 32 vCPUs (AMD EPYC).", "PBEsol levels on a fine mesh in VASP, 2 runs (40 atoms): 233 to 414 s each on 32 vCPUs (AMD EPYC, Intel Xeon).", "LDA relaxation in VASP (40 atoms): 506 s on 32 vCPUs (AMD EPYC).", "LDA forces on displaced atoms in VASP (40 atoms): 1,029 s on 32 vCPUs (Intel Xeon).", "LDA permittivity and Born charges by perturbation theory in VASP (40 atoms): 2,679 s on 32 vCPUs (AMD EPYC).", "LDA relaxation under constant forces in VASP (40 atoms): 341 s on 32 vCPUs (Intel Xeon).", "LDA levels on a fine mesh in VASP (40 atoms): 277 s on 32 vCPUs (Intel Xeon).", "HSE06 single point in VASP, 3 runs (20 to 40 atoms): 410 to 2,640 s each on 32 vCPUs (AMD EPYC).", "dielectric-dependent hybrid single point in VASP (40 atoms): 2,161 s on 32 vCPUs (Intel Xeon).", "PBEsol relaxation in VASP, 7 runs (20 atoms): 140 to 409 s each on 16 vCPUs (AMD EPYC, Intel Xeon).", "PBEsol forces on displaced atoms in VASP, 4 runs (20 atoms): 578 to 845 s each on 16 vCPUs (AMD EPYC).", "r²SCAN+rVV10 relaxation in VASP, 2 runs (20 atoms): 628 to 1,662 s each on 16 vCPUs (AMD EPYC).", "PBEsol permittivity and Born charges by perturbation theory in VASP, 2 runs (20 atoms): 1,086 to 1,120 s each on 16 vCPUs (AMD EPYC, Intel Xeon).", "r²SCAN+rVV10 forces on displaced atoms in VASP, 4 runs (20 atoms): 716 to 1,218 s each on 16 vCPUs (AMD EPYC).", "LDA relaxation in VASP, 2 runs (20 atoms): 174 to 349 s each on 16 vCPUs (AMD EPYC, Intel Xeon).", "LDA forces on displaced atoms in VASP, 2 runs (20 atoms): 438 to 547 s each on 16 vCPUs (AMD EPYC).", "PBEsol levels on a fine mesh in VASP, 2 runs (20 atoms): 127 to 291 s each on 16 vCPUs (AMD EPYC, Intel Xeon)."]}